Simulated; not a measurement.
{"formula": "SrRuO3", "space_group": "P2_1/m", "property": "relaxed structure and formation energy", "method": {"name": "r²SCAN", "program": "dft", "known_error": "On oxides and halides in our tests, it missed measured formation enthalpies by 0.07 eV per atom and volumes by 1% on average. Its competing phases and elements may have used one too. Put on one zero, their energies agreed within 0.13 meV per atom in nine of ten, but about one magnetic run in fifty ended in another state."}, "notes": ["A learned potential took the relaxation's first steps, and DFT finished it. No distortion of lower symmetry was looked for, except any that an order of spins or orbitals brings, so the crystal may be unstable against one.", "The hull is built from a list of measured and predicted phases of these elements, in the same method. Most of those were relaxed by a learned potential and then loosely by DFT, which in a few left the potential's cell as it was.", "In our tests the cohesive energies of 22 transition metals missed by 0.4 eV per atom on average, and a compound carries its elements' errors in proportion.", "A label such as O1 counts that element's sites, in the structure's order.", "The formation energy is relative to fcc Sr (ferromagnetic in r²SCAN, unlike the real metal; the moments lower that metal by about 8 meV per Sr atom), hcp Ru and O₂ molecules.", "Its gap is called direct or indirect in the zone of the magnetic cell, which is twice as large as the crystal's primitive cell and folds its bands.", "The calculation leaves out spin–orbit coupling, which is strong on Ru, and can change or remove the moments, and with them the order and any gap.", "r²SCAN can choose the wrong magnetic order, or give one to a crystal that really has none."], "caution": "Some of these results are doubtful; see the notes after them.", "values": {"formation_energy_eV_per_atom": -1.984, "energy_above_hull_meV_per_atom": 67, "cohesive_energy_eV_per_atom": 5.31, "band_gap_eV": 1.05, "gap_is_direct": false, "least_direct_gap_eV": 1.22, "density_g_per_cm3": 6.01, "volume_Å3_per_atom": 13.08, "magnetic_order": "antiferromagnetic", "kind_of_order_is_decided_in_this_method": true, "net_moment_μB_per_formula_unit": 0.0, "dimensions_of_bonding": 3, "is_polar": false, "nearest_neighbours_Å": {"Ru–O": 1.82, "Sr–O": 2.45}, "neighbours": {"Sr": "8 O (7 at 2.45 to 2.65 and 1 at 3.02 Å) [1 more O at 3.54 Å]", "Ru": "6 O (1 at 1.82 and 5 at 2.05 to 2.10 Å) [RuO₆ octahedron, uneven bonds, angles 77 to 104°]", "O1": "2 Ru at 2.05 Å (104° apart) and 3 Sr (2 at 2.58 and 1 at 2.65 Å)", "O2": "3 Ru (1 at 2.08 and 2 at 2.10 Å) and 2 Sr at 2.60 Å", "O3": "1 Ru at 1.82 Å and 3 Sr (2 at 2.45 and 1 at 3.02 Å)"}, "shortest_distances_of_other_pairs_Å": {"Sr–Ru": 3.08, "Ru–Ru": 3.15, "Sr–Sr": 3.24}, "lowest_mixture_of_other_formulas": [{"formula": "Sr4Ru3O10", "space_group": "Cmce", "share_of_atoms": 0.85, "formation_energy_eV_per_atom": -2.18, "structure_is_from": "the Materials Project"}, {"formula": "RuO2", "space_group": "P4_2/mnm", "share_of_atoms": 0.15, "formation_energy_eV_per_atom": -1.193, "structure_is_from": "the Materials Project"}], "energy_above_that_mixture_meV_per_atom": 48}, "measured": ["Measured on SrRuO3 (Pnma): band gap 0 eV (a metal, no gap).", "Measured on SrRuO3 (phase not stated): band gap 0 eV (metallic, no gap).", "Measured on SrRuO3 (orthorhombic, Pnma): density 6.484 g/cm³.", "Measured on SrRuO3 (orthorhombic distorted perovskite (GdFeO3 type), Pnma): saturation moment per atom 0.28 μB (high-field magnetization).", "Measured on SrRuO3 (Pnma): saturation moment per atom 0.32 μB.", "Measured on SrRuO3 (orthorhombic): saturation moment per atom 0.28 μB (low temperature).", "Measured on SrRuO3 (Pnma): volume 12.08 Å³/atom (diffraction)."], "structure": {"cell": {"a": 6.19, "b": 3.241, "c": 6.656, "beta": 101.65}, "sites": [["Sr", "2e", 0.1771, 0.25, 0.2772], ["Ru", "2e", 0.6689, 0.25, 0.1635], ["O", "2e", 0.1388, 0.25, 0.8735], ["O", "2e", 0.5487, 0.25, 0.8483], ["O", "2e", 0.7573, 0.25, 0.4417]], "relaxed_in": "r²SCAN", "before_relaxation": {"source": "a calculated one from the Alexandria database", "space_group": "P2_1/m", "cell": {"a": 6.223, "b": 3.251, "c": 6.608, "beta": 103.6}, "sites": [["Sr", "2e", 0.1544, 0.25, 0.2969], ["Ru", "2e", 0.6388, 0.25, 0.1327], ["O", "2e", 0.1615, 0.25, 0.896], ["O", "2e", 0.5595, 0.25, 0.8142], ["O", "2e", 0.7764, 0.25, 0.4189]]}}, "notes_on_the_results": {"notes": ["Through its 8 O, Sr shares faces with 2 Sr and 1 Ru, edges with 4 Sr and 3 Ru, and corners with 6 Ru. Through its 6 O, Ru shares a face with 1 Sr, edges with 3 Sr and 4 Ru, and corners with 6 Sr.", "The crystal lies 67 meV per atom above another structure of this formula, one from the Materials Project in space group Pnma. That structure has a formation energy of −2.052 eV per atom and 12.1 Å³ per atom, and is listed with 20 atoms in its primitive cell. On its own mesh of k-points, that structure's gap is zero in r²SCAN (a full calculation may find another magnetic order, and a gap that differs by about 1 eV). The Materials Project or the COD lists a sample in that space group.", "Without a U, the gap in r²SCAN of a compound with moments on an open d shell can be several times too narrow."]}, "run_times": {"relaxation_and_ground_state": ["The learned potential PET-MAD, first guess at the structure, which DFT may not use (10 atoms): 13 s on 4 vCPUs (AMD EPYC).", "r²SCAN single point, 18 runs (10 atoms): from 7 s (168 k-points, light settings) to 22 s (210 k-points, spin-polarised, light settings) on 4 vCPUs (AMD EPYC), summing to 3.6 min.", "r²SCAN single point, 20 runs (spin-polarised): from 6 s (20 atoms, 80 k-points, light settings) to 17 s (10 atoms, 294 k-points) on 16 vCPUs (AMD EPYC), summing to 3.0 min.", "r²SCAN relaxation, 8 runs: from 9 s (10 atoms, 150 k-points, 8 steps) to 29 s (10 atoms, 294 k-points, spin-polarised, 7 steps) on 16 vCPUs (AMD EPYC), summing to 2.4 min.", "r²SCAN single point with band energies, 2 runs (20 atoms, 144 k-points, spin-polarised): 20 s (bands at 25 k-points) and 26 s (bands at 85 k-points) on 16 vCPUs (AMD EPYC).", "Together these used 1.9 vCPU-hours."]}}